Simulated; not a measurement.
{"material": "amorphous SiO₂/largely crystalline HfO₂ with an oxide layer of Yb", "family": "dipole layers between amorphous silica and largely crystalline hafnia", "design": {"dopant": "Yb", "codopant": null, "share": 50}, "added_cations_1e14_per_cm2": {"Yb": 7.26}, "method": "Learned potentials made this structure. NEP89 quenched the two films, and PET-MAD relaxed them, and then, with every mass set to 25 u, melted the middle of the stack at 5000 K, held it at 3200 K for 4.5 ps, cooled it to 1400 K in 9 ps and then to 100 K, and relaxed it. r²SCAN in VASP at 420 eV (PAW, Γ point, dipole correction) then relaxed it for up to 12 steps, towards 0.12 eV/Å. Atoms tagged 0 stayed where the potentials put them, and those tagged 2 moved as one body. A threshold shift is the vacuum step of a blank, which is the same stack with a layer of HfO₂, less this stack's. The learned potential is poor for open 4f shells, so it melted Lu in place of Yb, and only the DFT relaxation tells the two apart. There Yb is trivalent, with its 4f electrons held in the core, so their levels are left out of the gap. Our DFT code has no PAW file of Eu, Gd or Yb with 4f in the core, so VASP calculated these cells. The undoped ones are our DFT code's.", "check_against_measurements": "This method missed its check: for six elements, differences between mean shifts were 0.32 V off, where 0.25 was allowed and predicting no change gives 0.44. That supports a large change's direction, and not its size. The other quantities are unchecked. No measured shift was compared for Yb.", "limits": "There is no silicon channel, gate metal or fixed charge, and the layer was put at the interface by hand. The potentials have no explicit long-range electrostatics. PET-MAD's energies favour large dipoles more than r²SCAN's do, so it probably exaggerates differences between layers. The slab's free faces can set its gap. The melt's height is fixed by an assumed volume for each oxide, which the added thickness mostly repeats.", "note": "This is one small glass. Its step scatters from glass to glass by 0.6 to 1.2 V, depending on the layer, so only the mean of many is a prediction. A state's shares are of its weight inside VASP's PAW spheres, and another division would give other shares.", "zero_of_the_shifts": "The blank only adds HfO₂ to HfO₂, which should shift nothing, yet its vacuum step lies 0.26 ± 0.05 V from that of the stack with no layer, for an unknown cause. So the zero of these shifts is unsure by about that much, and those from the blank were mostly more negative than the measured ones.", "threshold_shift_of_all_cells_V": {"mean": -0.272, "standard_error": 0.088, "cells": 127, "mean_from_the_stack_with_no_layer": -0.004}, "r2SCAN": {"vacuum_step_hafnia_less_silica_eV": -0.397, "slab_gap_eV": 4.191, "highest_filled_state_shares": {"O": 0.94, "Si": 0.0, "Hf": 0.06, "Yb": 0.0}, "lowest_empty_state_shares": {"O": 0.33, "Si": 0.11, "Hf": 0.28, "Yb": 0.29}, "threshold_shift_V": -1.28, "largest_force_left_eV_per_angstrom": 0.561, "dopants": {"Yb": {"effective_coordination_number": 5.24, "oxygen_bond_angstrom": 2.19, "share_of_its_oxygens_on_Si": 0.26, "share_of_its_oxygens_on_Hf": 0.8}}, "Si_O_Si_bridges": 41, "oxygens_on_one_Si": 14, "O_O_bonds": 0}, "structure_from_the_learned_potentials": {"cell_angstrom": [10.5, 10.5, 29.0], "elements": "O O O O Si O O Si Si Si O O Si O O O O Si Si O O O O O Si Si O Si O O O O O Si Si Si O Si Si Si Si O O O O O O Si O O O O O O O O O O Si Si Si O O Si O O Si O O O Si O O O Hf O O Hf O O O Hf O O Hf O Hf Hf O O O O Hf Hf Hf O O O Hf Hf O O O O O O O Hf Hf Hf Hf O O Hf Hf O O O O Hf O O Hf Hf O Hf O Hf O O O Hf O O O O O O Hf O O O O O O Yb Yb O O Yb O O O Yb O O Yb O O Yb Yb O O Yb", "tags": "01001011111001110110111010011010100000000111001001101010000100000110111021211212122221222112111221122222221111111222111112112112121212122222121111111111111111111111", "positions_angstrom": [[6.782, 2.084, 7.45], [8.823, 7.14, 13.32], [2.41, 1.189, 8.247], [6.141, 0.869, 5.21], [0.973, 6.853, 11.714], [6.708, 7.78, 6.478], [4.008, 5.699, 13.003], [9.333, 2.324, 11.152], [9.639, 5.217, 9.646], [9.271, 8.408, 12.399], [4.666, 2.836, 11.986], [4.824, 8.987, 5.331], [7.979, 6.825, 6.897], [6.036, 3.671, 14.0], [4.606, 5.719, 10.296], [0.129, 6.074, 10.588], [10.348, 5.186, 8.132], [2.862, 0.266, 9.598], [7.851, 7.628, 9.723], [9.706, 1.882, 7.852], [2.683, 1.454, 10.753], [1.402, 7.786, 17.747], [8.109, 5.956, 10.036], [5.014, 4.557, 7.647], [5.735, 9.769, 10.514], [10.426, 5.354, 6.516], [1.465, 5.712, 6.065], [3.416, 2.884, 10.916], [1.965, 9.435, 9.361], [2.702, 5.34, 8.342], [9.41, 3.724, 10.234], [10.083, 3.88, 5.96], [10.406, 2.249, 12.33], [9.359, 0.531, 8.687], [7.016, 2.098, 5.837], [4.957, 0.007, 5.938], [5.346, 5.989, 5.388], [6.513, 0.741, 8.307], [1.21, 9.049, 7.97], [5.143, 7.518, 5.998], [9.977, 2.309, 6.306], [0.425, 2.353, 17.962], [8.918, 9.634, 13.428], [1.03, 6.008, 13.123], [9.336, 6.486, 6.021], [7.905, 10.429, 8.326], [4.167, 9.923, 10.102], [2.366, 6.455, 7.215], [0.948, 1.643, 5.971], [8.616, 8.42, 10.911], [6.194, 0.748, 9.876], [7.331, 5.355, 7.086], [0.36, 8.305, 12.032], [8.602, 1.874, 5.497], [4.016, 3.355, 9.505], [1.222, 7.476, 7.761], [6.362, 3.542, 5.437], [3.753, 7.246, 6.861], [2.174, 0.802, 6.651], [3.472, 5.696, 11.503], [5.979, 4.816, 6.367], [10.334, 9.829, 8.246], [5.356, 10.391, 7.536], [4.13, 4.898, 8.963], [1.809, 9.721, 6.623], [2.498, 6.935, 11.186], [4.782, 2.702, 13.612], [3.577, 0.885, 5.831], [9.484, 0.998, 10.219], [2.61, 4.239, 11.438], [2.181, 0.442, 19.098], [8.545, 7.534, 8.216], [7.636, 5.63, 21.963], [5.865, 4.236, 20.031], [2.384, 6.749, 22.26], [2.387, 6.992, 20.091], [8.041, 1.71, 14.745], [9.386, 1.497, 22.261], [9.306, 1.744, 20.05], [7.634, 8.156, 21.771], [0.387, 5.107, 18.093], [4.134, 4.165, 23.36], [4.126, 2.909, 21.777], [5.885, 8.121, 23.723], [2.384, 1.5, 22.261], [5.518, 1.403, 16.644], [5.886, 6.748, 22.255], [4.134, 9.414, 23.358], [2.387, 5.315, 23.79], [9.191, 6.925, 16.158], [0.666, 10.244, 18.99], [0.632, 8.155, 21.774], [6.66, 10.452, 17.445], [2.086, 8.084, 15.938], [0.412, 3.484, 19.58], [5.888, 5.313, 23.784], [0.633, 2.906, 21.779], [7.12, 4.154, 17.807], [8.929, 5.364, 17.665], [5.886, 1.498, 22.26], [9.386, 2.87, 23.732], [2.382, 8.122, 23.729], [5.885, 0.062, 23.786], [2.386, 0.064, 23.788], [4.134, 0.383, 21.968], [7.634, 2.906, 21.776], [9.596, 7.339, 19.943], [5.737, 5.524, 18.558], [7.458, 2.916, 19.626], [9.678, 0.833, 18.077], [4.258, 8.195, 19.631], [10.052, 10.454, 16.261], [2.285, 4.184, 19.702], [0.635, 9.411, 23.358], [7.636, 9.41, 23.357], [9.386, 0.06, 23.788], [2.244, 1.628, 20.181], [8.382, 9.672, 18.295], [5.825, 6.97, 20.176], [9.79, 5.791, 14.529], [5.721, 9.33, 18.799], [7.636, 0.381, 21.97], [9.203, 8.907, 15.444], [2.482, 4.937, 14.236], [9.384, 8.119, 23.726], [0.845, 8.234, 19.633], [9.02, 4.332, 19.546], [7.637, 4.164, 23.356], [5.924, 1.63, 20.055], [9.384, 5.313, 23.786], [3.204, 9.613, 15.653], [0.636, 4.162, 23.363], [2.796, 9.566, 19.699], [5.884, 2.873, 23.728], [7.194, 9.582, 15.673], [0.636, 0.379, 21.968], [0.637, 5.628, 21.97], [2.384, 2.873, 23.733], [9.387, 6.747, 22.256], [4.126, 8.158, 21.774], [2.994, 1.072, 17.88], [4.134, 5.632, 21.969], [5.008, 1.178, 14.042], [4.245, 4.312, 17.844], [6.113, 9.712, 12.046], [6.983, 2.985, 16.015], [4.076, 2.924, 19.56], [8.841, 4.342, 15.882], [0.734, 4.227, 14.84], [6.929, 0.179, 13.719], [4.231, 6.957, 18.1], [3.423, 3.105, 14.458], [6.392, 8.391, 9.737], [2.468, 5.611, 18.143], [8.841, 4.458, 13.331], [0.5, 8.122, 14.844], [3.606, 1.1, 15.875], [2.696, 6.157, 15.738], [7.813, 2.382, 11.78], [7.165, 4.238, 12.225], [7.638, 8.16, 19.574], [7.422, 6.654, 18.132], [7.816, 1.685, 17.78], [9.802, 2.704, 14.241]]}, "structure_after_r2SCAN": {"cell_angstrom": [10.5, 10.5, 29.0], "elements": "O O O O Si O O Si Si Si O O Si O O O O Si Si O O O O O Si Si O Si O O O O O Si Si Si O Si Si Si Si O O O O O O Si O O O O O O O O O O Si Si Si O O Si O O Si O O O Si O O O Hf O O Hf O O O Hf O O Hf O Hf Hf O O O O Hf Hf Hf O O O Hf Hf O O O O O O O Hf Hf Hf Hf O O Hf Hf O O O O Hf O O Hf Hf O Hf O Hf O O O Hf O O O O O O Hf O O O O O O Yb Yb O O Yb O O O Yb O O Yb O O Yb Yb O O Yb", "tags": "01001011111001110110111010011010100000000111001001101010000100000110111021211212122221222112111221122222221111111222111112112112121212122222121111111111111111111111", "positions_angstrom": [[6.782, 2.084, 7.45], [8.979, 6.934, 12.951], [2.41, 1.189, 8.247], [6.141, 0.869, 5.21], [1.068, 6.94, 11.643], [6.708, 7.78, 6.478], [4.073, 5.826, 12.93], [9.422, 2.248, 11.25], [9.702, 5.219, 9.674], [9.341, 8.389, 12.318], [4.708, 2.902, 11.839], [4.824, 8.987, 5.331], [7.979, 6.825, 6.897], [6.218, 3.992, 13.734], [4.674, 5.729, 10.236], [0.224, 6.066, 10.568], [10.348, 5.186, 8.132], [2.848, 0.28, 9.611], [7.865, 7.655, 9.721], [9.706, 1.882, 7.852], [2.67, 1.478, 10.751], [1.547, 8.166, 17.474], [8.171, 5.968, 10.066], [5.014, 4.557, 7.647], [5.729, 9.777, 10.505], [10.426, 5.354, 6.516], [1.465, 5.712, 6.065], [3.405, 2.92, 10.873], [1.959, 9.445, 9.359], [2.702, 5.34, 8.342], [9.409, 3.761, 10.398], [10.083, 3.88, 5.96], [10.487, 2.116, 12.426], [9.359, 0.531, 8.687], [7.016, 2.098, 5.837], [4.957, 0.007, 5.938], [5.346, 5.989, 5.388], [6.513, 0.741, 8.307], [1.21, 9.049, 7.97], [5.143, 7.518, 5.998], [9.977, 2.309, 6.306], [0.58, 2.742, 17.656], [8.933, 9.552, 13.375], [1.187, 6.184, 13.102], [9.336, 6.486, 6.021], [7.905, 10.429, 8.326], [4.171, 9.95, 10.067], [2.366, 6.455, 7.215], [0.948, 1.643, 5.971], [8.658, 8.501, 10.83], [6.194, 0.765, 9.868], [7.331, 5.355, 7.086], [0.426, 8.387, 11.888], [8.602, 1.874, 5.497], [3.953, 3.345, 9.431], [1.222, 7.476, 7.761], [6.362, 3.542, 5.437], [3.753, 7.246, 6.861], [2.174, 0.802, 6.651], [3.542, 5.758, 11.442], [5.979, 4.816, 6.367], [10.334, 9.829, 8.246], [5.356, 10.391, 7.536], [4.13, 4.898, 8.963], [1.809, 9.721, 6.623], [2.577, 6.994, 11.066], [4.998, 2.957, 13.43], [3.577, 0.885, 5.831], [9.546, 1.005, 10.21], [2.647, 4.312, 11.389], [2.37, 0.781, 18.804], [8.545, 7.534, 8.216], [7.836, 6.01, 21.657], [6.038, 4.592, 19.776], [2.584, 7.129, 21.954], [2.596, 7.364, 19.79], [8.151, 1.982, 14.64], [9.586, 1.878, 21.955], [9.509, 2.067, 19.75], [7.834, 8.536, 21.465], [0.564, 5.477, 17.882], [4.334, 4.546, 23.054], [4.326, 3.289, 21.471], [6.085, 8.502, 23.417], [2.584, 1.88, 21.955], [5.672, 1.746, 16.548], [6.086, 7.128, 21.949], [4.334, 9.795, 23.052], [2.587, 5.695, 23.484], [9.383, 7.149, 15.894], [0.846, 10.6, 18.684], [0.832, 8.536, 21.468], [6.854, 10.803, 17.13], [2.237, 8.42, 15.675], [0.61, 3.851, 19.304], [6.088, 5.694, 23.477], [0.833, 3.286, 21.473], [7.278, 4.477, 17.587], [9.098, 5.689, 17.471], [6.086, 1.878, 21.954], [9.586, 3.25, 23.425], [2.582, 8.502, 23.423], [6.085, 0.442, 23.48], [2.586, 0.444, 23.481], [4.334, 0.763, 21.662], [7.834, 3.286, 21.47], [9.795, 7.715, 19.64], [5.912, 5.876, 18.314], [7.631, 3.268, 19.371], [9.893, 1.22, 17.802], [4.486, 8.565, 19.347], [10.224, 11.14, 15.83], [2.482, 4.499, 19.388], [0.835, 9.791, 23.052], [7.836, 9.79, 23.05], [9.586, 0.441, 23.482], [2.432, 1.964, 19.886], [8.748, 9.827, 17.628], [6.036, 7.35, 19.884], [9.931, 5.823, 14.384], [6.005, 9.681, 18.532], [7.836, 0.761, 21.663], [9.346, 9.301, 15.527], [2.634, 5.115, 14.214], [9.584, 8.499, 23.42], [1.051, 8.597, 19.348], [9.202, 4.656, 19.301], [7.837, 4.544, 23.05], [6.12, 1.994, 19.787], [9.584, 5.693, 23.479], [3.454, 9.881, 15.435], [0.836, 4.543, 23.057], [2.998, 9.908, 19.38], [6.084, 3.254, 23.422], [7.316, 9.947, 15.404], [0.836, 0.76, 21.662], [0.837, 6.008, 21.664], [2.584, 3.253, 23.427], [9.587, 7.127, 21.95], [4.326, 8.538, 21.468], [3.158, 1.437, 17.586], [4.334, 6.012, 21.662], [5.334, 1.469, 13.931], [4.45, 4.671, 17.57], [6.121, 9.753, 12.024], [7.089, 3.326, 15.769], [4.269, 3.257, 19.25], [9.03, 4.54, 15.771], [0.942, 4.314, 14.762], [7.197, 0.47, 13.403], [4.44, 7.331, 17.835], [3.644, 3.317, 14.319], [6.389, 8.386, 9.727], [2.658, 5.987, 17.891], [9.174, 4.353, 13.295], [0.6, 8.65, 14.718], [3.827, 1.376, 15.62], [2.776, 6.473, 15.582], [7.889, 2.302, 11.839], [7.619, 4.398, 12.08], [7.851, 8.5, 19.245], [7.58, 6.978, 17.861], [8.004, 1.974, 17.574], [10.109, 2.599, 14.453]]}, "run_times": ["melt and quench of 2 cells with the learned potential PET-MAD, 64 runs (164 atoms): 2,050 to 5,884 s each on 4 vCPUs (AMD EPYC, Intel Xeon).", "r²SCAN relaxation in VASP, 128 runs (164 atoms): 921 to 14,231 s each on 16 vCPUs (AMD EPYC, Intel Xeon).", "HSE06 single point in VASP, 4 runs (164 atoms): 1,206 to 1,840 s each on 16 vCPUs (AMD EPYC)."]}